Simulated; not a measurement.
{"formula": "Ba5Pd2O9", "space_group": "P321", "property": "relaxed structure and formation energy", "method": {"name": "r²SCAN", "program": "dft", "known_error": "On oxides and halides in our tests, it missed measured formation enthalpies by 0.07 eV per atom and volumes by 1% on average. Its competing phases and elements may have used any of our builds. Put on one zero, their energies agreed within 0.13 meV per atom in nine of ten, but about one magnetic run in fifty ended in another state."}, "notes": ["A learned potential took the relaxation's first steps, and DFT finished it. No distortion of lower symmetry was looked for, except any that an order of spins or orbitals brings, so the crystal may be unstable against one.", "The hull is built from a list of measured and predicted phases of these elements, in the same method. Most of those were relaxed by a learned potential and then loosely by DFT, which in a few left the potential's cell as it was.", "In our tests the cohesive energies of 22 transition metals missed by 0.4 eV per atom on average, and a compound carries its elements' errors in proportion.", "A label such as Ba1 counts that element's sites, in the structure's order.", "The formation energy is relative to bcc Ba, fcc Pd (ferromagnetic in r²SCAN, unlike the real metal; the moments lower that metal by about 10 meV per Pd atom) and O₂ molecules.", "Our list of phases has no other structure of this formula, so none was compared.", "In our tests on compounds of Rh, Ir, Pd, Pt or Au with oxygen or a halogen, the gap in r²SCAN was typically 30 to 50% narrower than HSE06's, which may itself be too wide."], "structure": {"cell": {"a": 10.175, "c": 8.858}, "sites": [["Ba", "1a", 0, 0, 0], ["Ba", "2d", "1/3", "2/3", 0.247], ["Ba", "3e", 0.6333, 0, 0], ["Ba", "3f", 0.6709, 0, 0.5], ["Ba", "6g", 0.033, 0.3359, 0.7359], ["Pd", "2c", 0, 0, 0.3479], ["Pd", "2d", "1/3", "2/3", 0.5934], ["Pd", "2d", "1/3", "2/3", 0.898], ["O", "3f", 0.1491, 0, 0.5], ["O", "6g", 0.0075, 0.8338, 0.2237], ["O", "6g", 0.171, 0.6501, 0.7461], ["O", "6g", 0.1759, 0.4907, 0.0228], ["O", "6g", 0.1768, 0.4953, 0.469]], "relaxed_in": "r²SCAN", "before_relaxation": {"source": "a guess, made by putting other elements into another crystal's structure, and relaxing or resizing it with learned potentials", "space_group": "P321", "cell": {"a": 10.18, "c": 8.875}, "sites": [["Ba", "1a", 0, 0, 0], ["Ba", "2d", "1/3", "2/3", 0.2451], ["Ba", "3e", 0.6336, 0, 0], ["Ba", "3f", 0.6747, 0, 0.5], ["Ba", "6g", 0.0341, 0.3372, 0.7365], ["Pd", "2c", 0, 0, 0.3482], ["Pd", "2d", "1/3", "2/3", 0.5921], ["Pd", "2d", "1/3", "2/3", 0.8959], ["O", "3f", 0.1495, 0, 0.5], ["O", "6g", 0.0081, 0.8343, 0.2229], ["O", "6g", 0.1709, 0.6499, 0.7448], ["O", "6g", 0.176, 0.4908, 0.0209], ["O", "6g", 0.1782, 0.4947, 0.4673]]}}, "values": {"formation_energy_eV_per_atom": -2.133, "energy_above_hull_meV_per_atom": 0, "cohesive_energy_eV_per_atom": 4.88, "band_gap_eV": 1.87, "gap_is_direct": true, "least_direct_gap_eV": 1.87, "density_g_per_cm3": 6.55, "volume_Å3_per_atom": 16.54, "magnetic_order": "none", "dimensions_of_bonding": 3, "is_polar": false, "nearest_neighbours_Å": {"Pd–O": 2.0, "Ba–O": 2.58}, "neighbours": {"Ba1": "6 O at 2.63 Å [distorted BaO₆ trigonal prism]", "Ba2": "6 O (3 at 2.58 and 3 at 2.62 Å) [distorted BaO₆ trigonal prism]", "Ba3": "8 O (4 at 2.80 and 4 at 2.82 Å)", "Ba4": "10 O at 2.82 to 3.12 Å", "Ba5": "9 O at 2.73 to 2.96 Å", "Pd1, Pd2 and Pd3": "6 O at 2.00 to 2.08 Å [PdO₆ octahedron, angles 81 to 94°]", "O1 and O3": "2 Pd at 2.03 to 2.08 Å (81 to 83° apart) and 4 Ba at 2.73 to 2.90 Å", "O2, O4 and O5": "1 Pd at 2.00 to 2.05 Å and 5 Ba at 2.58 to 3.12 Å"}, "shortest_distances_of_other_pairs_Å": {"Pd–Pd": 2.69, "Ba–Pd": 3.07, "Ba–Ba": 3.7}, "lowest_mixture_of_other_formulas": [{"formula": "Ba4PdO6", "space_group": "R-3c", "share_of_atoms": 0.491, "formation_energy_eV_per_atom": -2.316, "structure_is_from": "the Materials Project"}, {"formula": "Ba4Pd3O9", "space_group": "P1", "share_of_atoms": 0.429, "formation_energy_eV_per_atom": -1.891, "structure_is_by_analogy": true}, {"formula": "BaO2", "space_group": "I4/mmm", "share_of_atoms": 0.08, "formation_energy_eV_per_atom": -2.087, "structure_is_from": "the Materials Project"}], "energy_above_that_mixture_meV_per_atom": -17}, "notes_on_the_results": {"notes": ["Through its 6 to 10 O, each Ba shares faces with 0 to 6 Ba and 2 to 4 Pd, edges with 4 to 9 Ba, and corners with 4 to 8 Ba and 0 to 4 Pd. Through its 6 O, each Pd shares faces with 7 Ba and 1 Pd, and corners with 6 Ba.", "The relaxed crystal is itself among the listed phases, one built by analogy with a form of Ba₅Pt₂O₉.", "No moments survive from a start with parallel spins.", "The band gap is direct, at Γ."]}, "run_times": {"relaxation_and_ground_state": ["The learned potential PET-MAD, first guess at the structure, which DFT may not use (48 atoms): 16 s on 4 vCPUs (AMD EPYC).", "r²SCAN single point, 2 runs (48 atoms): 24 s (18 k-points, spin-polarised) and 28 s (80 k-points) on 16 vCPUs (AMD EPYC).", "r²SCAN relaxation (48 atoms, 18 k-points, 5 steps): 24 s on 16 vCPUs (AMD EPYC).", "r²SCAN single point with band energies, 2 runs (48 atoms, 18 k-points): 28 s (bands at 16 k-points) and 43 s (bands at 33 k-points) on 16 vCPUs (AMD EPYC).", "Together these used 40 vCPU-minutes."]}}